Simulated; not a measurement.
{"formula": "Hf3Zr2TaN6", "space_group": "C2/m", "property": "relaxed structure and formation energy", "method": {"name": "r²SCAN", "program": "dft", "known_error": "On compounds other than oxides and halides in our tests, it missed measured formation enthalpies by 0.06 eV per atom and volumes by 1.6% on average. Its competing phases and elements may have used any of our builds. Put on one zero, their energies agreed within 0.13 meV per atom in nine of ten, but about one magnetic run in fifty ended in another state."}, "notes": ["A learned potential took the relaxation's first steps, and DFT finished it. No distortion of lower symmetry was looked for, except any that an order of spins or orbitals brings, so the crystal may be unstable against one.", "The values with spin–orbit coupling rest on a further run, with no atom moved. All the others leave it out.", "The hull is built from a list of measured and predicted phases of these elements, in the same method. Most of those were relaxed by a learned potential and then loosely by DFT, which in a few left the potential's cell as it was.", "In our tests the cohesive energies of 22 transition metals missed by 0.4 eV per atom on average, and a compound carries its elements' errors in proportion.", "The states at the Fermi level are averaged over about 0.1 eV.", "A label such as Hf1 counts that element's sites, in the structure's order.", "The formation energy is relative to hcp Hf, ω-Zr (lower in r²SCAN than its usual form), bcc Ta and N₂ molecules.", "Our list of phases has no other structure of this formula, so none was compared."], "values": {"formation_energy_eV_per_atom": -1.759, "energy_above_hull_meV_per_atom": 101, "cohesive_energy_eV_per_atom": 7.35, "band_gap_eV": 0.0, "states_at_fermi_level_per_eV_per_atom": 0.33, "unenhanced_sommerfeld_coefficient_mJ_per_K2_per_mol_of_atoms": 0.77, "density_g_per_cm3": 11.75, "volume_Å3_per_atom": 11.57, "magnetic_order": "none", "formation_energy_with_spin_orbit_eV_per_atom": -1.754, "band_gap_with_spin_orbit_eV": 0.0, "states_at_fermi_level_with_spin_orbit_per_eV_per_atom": 0.33, "dimensions_of_bonding": 3, "is_polar": false, "nearest_neighbours_Å": {"Hf–N": 2.22, "Ta–N": 2.28, "Zr–N": 2.29}, "neighbours": {"Hf1": "6 N at 2.24 Å, 6 Hf (4 at 3.19 and 2 at 3.20 Å), 4 Zr at 3.20 Å and 2 Ta at 3.21 Å [HfN₆ octahedron]", "Hf2": "6 N (2 at 2.22, 2 at 2.23 and 2 at 2.25 Å), 6 Hf (1 at 3.18, 2 at 3.19 and 3 at 3.20 Å), 2 Ta at 3.20 Å and 4 Zr at 3.21 Å [HfN₆ octahedron]", "Zr": "6 N (4 at 2.29 and 2 at 2.30 Å), 3 Zr (1 at 3.18 and 2 at 3.20 Å), 3 Ta (2 at 3.19 and 1 at 3.20 Å) and 6 Hf (2 at 3.20 and 4 at 3.21 Å) [ZrN₆ octahedron]", "Ta": "6 N at 2.28 Å, 6 Zr (4 at 3.19 and 2 at 3.20 Å) and 6 Hf (4 at 3.20 and 2 at 3.21 Å) [TaN₆ octahedron]", "N1": "3 Hf (2 at 2.22 and 1 at 2.24 Å), 1 Ta at 2.28 Å and 2 Zr at 2.30 Å", "N2": "3 Hf (1 at 2.23, 1 at 2.24 and 1 at 2.25 Å), 1 Ta at 2.28 Å and 2 Zr at 2.29 Å"}, "lowest_mixture_of_other_formulas": [{"formula": "HfZrN2", "space_group": "P6_3/mmc", "share_of_atoms": 0.667, "formation_energy_eV_per_atom": -1.97, "structure_is_from": "Alexandria"}, {"formula": "HfN", "space_group": "P6_3/mmc", "share_of_atoms": 0.167, "formation_energy_eV_per_atom": -1.918, "structure_is_from": "OQMD"}, {"formula": "TaN", "space_group": "P-62m", "share_of_atoms": 0.167, "formation_energy_eV_per_atom": -1.359, "structure_is_from": "the Materials Project"}], "energy_above_that_mixture_meV_per_atom": 101}, "structure": {"cell": {"a": 5.532, "b": 9.576, "c": 5.554, "beta": 109.29}, "sites": [["Hf", "2a", 0, 0, 0], ["Hf", "4g", 0, 0.3342, 0], ["Zr", "4h", 0, 0.1662, 0.5], ["Ta", "2d", 0, 0.5, 0.5], ["N", "4i", 0.2561, 0, 0.7598], ["N", "8j", 0.2488, 0.1657, 0.242]], "relaxed_in": "r²SCAN", "before_relaxation": {"source": "a calculated one from the Alexandria database", "space_group": "C2/m", "cell": {"a": 5.553, "b": 9.615, "c": 5.588, "beta": 109.5}, "sites": [["Hf", "2a", 0, 0, 0], ["Hf", "4g", 0, 0.333, 0], ["Zr", "4h", 0, 0.1665, 0.5], ["Ta", "2d", 0, 0.5, 0.5], ["N", "4i", 0.2589, 0, 0.7605], ["N", "8j", 0.25, 0.1641, 0.2419]]}}, "notes_on_the_results": {"notes": ["Through its 6 N, each Hf shares edges with 6 Hf, 4 Zr and 2 Ta, and corners with 4 Zr and 2 Ta. Through its 6 N, Zr shares edges with 6 Hf, 3 Zr and 3 Ta, and corners with 6 Hf. Through its 6 N, Ta shares edges with 6 Hf and 6 Zr, and corners with 6 Hf.", "The HfN in the mixture lies 39 meV per atom below a measured form, which is in space group Fm-3m (COD 1539063).", "No lower state came from starting with parallel spins."]}, "run_times": {"relaxation_and_ground_state": ["The learned potential PET-MAD, first guess at the structure, which DFT may not use (12 atoms): 13 s on 4 vCPUs (AMD EPYC).", "r²SCAN single point, 2 runs (12 atoms): 12 s (252 k-points, light settings) and 17 s (4×4×4 k-mesh, spin-polarised) on 4 vCPUs (Intel Xeon).", "r²SCAN single point, 3 runs (12 atoms): from 9 s (252 k-points, spin-polarised, light settings) to 16 s (648 k-points) on 16 vCPUs (AMD EPYC), summing to 35 s.", "r²SCAN relaxation, 2 runs (12 atoms): 11 s (256 k-points, 5 steps) and 21 s (648 k-points, 4 steps) on 16 vCPUs (AMD EPYC).", "r²SCAN single point with band energies (12 atoms, 288 k-points, bands at 452 k-points): 22 s on 16 vCPUs (AMD EPYC).", "r²SCAN single point with density of states (12 atoms, 135 k-points, 1,080-point k-mesh for the density of states): 13 s on 16 vCPUs (AMD EPYC).", "r²SCAN+SOC single point with density of states (12 atoms, 135 k-points, 1,080-point k-mesh for the density of states): 43 s on 16 vCPUs (AMD EPYC).", "Together these used 41 vCPU-minutes."]}}